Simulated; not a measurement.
{"formula": "Ga(IO3)3", "space_group": "P6_3", "property": "Seebeck coefficient against doping and temperature", "of": {"carriers": "holes"}, "method": {"name": "Boltzmann equation at a constant relaxation time, on r²SCAN's bands with spin–orbit coupling", "program": "The DFT code and BoltzTraP2 26.3.1", "known_error": "In our only tests with gaps over 1 eV in r²SCAN, on three oxides and TiCoSb, whose gaps reach 2.2 eV, it fell short of all 14 measured coefficients, typically by a third."}, "notes": ["BoltzTraP2 interpolated the bands from 60 k-points that symmetry leaves distinct, and misses further points near the edges by about 4 meV.", "Each mass is that of one parabolic band with as many holes and the same conductivity or Seebeck coefficient.", "The values without an axis are for grains of all orientations side by side.", "While one sign of carrier conducts, the coefficient depends on how the relaxation time changes with energy, and not on its length. The second set of values has scattering in proportion to the density of states, which in doped crystals missed measurements by more, nearly always falling short, and sometimes had the wrong sign.", "Doping only moves the Fermi level in the static crystal's bands, which is crude at 10²¹ per cm³. Phonon drag and polarons are left out, and whether the crystal can be so doped or so heated isn't calculated.", "The remaining notes are on the crystal's structure and ground state.", "The gap in r²SCAN is typically 20 to 30% too narrow, by our tests."], "caution": "Some of these results are doubtful; see the notes after them.", "values": {"net_doping_per_cm3": [1e+18, 1e+19, 1e+20, 1e+21], "seebeck_coefficient_microvolt_per_K": {"300 K": [786, 588, 389, 192], "600 K": [840, 642, 443, 245], "900 K": [868, 670, 472, 273]}, "seebeck_coefficient_with_scattering_by_density_of_states_microvolt_per_K": {"300 K": [783, 585, 386, 186], "600 K": [842, 643, 445, 248], "900 K": [876, 677, 479, 281]}, "seebeck_coefficient_by_axis_microvolt_per_K": {"a": {"300 K": [748, 550, 351, 154], "600 K": [812, 614, 415, 219], "900 K": [851, 653, 455, 258]}, "c": {"300 K": [806, 607, 409, 208], "600 K": [850, 652, 453, 254], "900 K": [874, 676, 477, 277]}}, "conductivity_over_relaxation_time_1e18_per_ohm_m_s": {"300 K": [0.0023, 0.023, 0.23, 2.1], "600 K": [0.0018, 0.018, 0.18, 1.7], "900 K": [0.0015, 0.015, 0.15, 1.5]}, "conductivity_over_relaxation_time_by_axis_1e18_per_ohm_m_s": {"a": {"300 K": [0.0012, 0.012, 0.12, 0.98], "600 K": [0.00071, 0.0071, 0.07, 0.65], "900 K": [0.00054, 0.0054, 0.054, 0.51]}, "c": {"300 K": [0.0045, 0.045, 0.45, 4.5], "600 K": [0.004, 0.04, 0.4, 3.9], "900 K": [0.0035, 0.035, 0.35, 3.4]}}, "fermi_level_below_the_valence_band_top_eV": {"300 K": [-0.19, -0.13, -0.07, 0.0], "600 K": [-0.42, -0.3, -0.18, -0.05], "900 K": [-0.66, -0.48, -0.3, -0.12]}, "conductivity_mass_in_electron_masses": {"300 K": [12, 12, 12, 13], "600 K": [16, 16, 16, 16], "900 K": [18, 18, 19, 19]}, "seebeck_mass_in_electron_masses": {"300 K": [9.6, 9.6, 9.6, 8.9], "600 K": [7.3, 7.3, 7.3, 7.0], "900 K": [6.1, 6.1, 6.1, 5.9]}, "highest_power_factor_over_relaxation_time_1e10_W_per_m_K2_s": {"300 K": 7.8, "600 K": 10, "900 K": 11}, "doping_at_that_power_factor_per_cm3": {"300 K": 1e+21, "600 K": 1e+21, "900 K": 1e+21}, "seebeck_coefficient_at_that_power_factor_microvolt_per_K": {"300 K": 192, "600 K": 245, "900 K": 273}, "gap_of_these_bands_eV": 3.89}, "structure": {"cell": {"a": 9.128, "c": 5.308}, "sites": [["Ga", "2b", "1/3", "2/3", 0], ["I", "6c", 0.0226, 0.3364, 0.642], ["O", "6c", 0.0482, 0.2207, 0.8928], ["O", "6c", 0.127, 0.5498, 0.7894], ["O", "6c", 0.1915, 0.7128, 0.2283]], "relaxed_in": "r²SCAN", "starting_structure": "a measured one from the Crystallography Open Database"}, "ground_state": {"method": "r²SCAN", "program": "dft", "energy_above_hull_meV_per_atom": 0, "magnetic_order": "none"}, "notes_on_the_results": {"notes": ["The holes are so heavy that they may hop rather than move in bands, which the calculation assumes.", "The bands have a gap of 3.89 eV, against a gap of 3.96 eV without spin–orbit coupling.", "Within 0.3 eV of their top, the valence bands have maxima at M (one valley), at Γ (one valley, 0.05 eV lower), at a point near k = (0, 0, 0.15) (2 valleys, in one spin–orbit branch, 0.06 eV lower), at K (2 valleys, in one spin–orbit branch, 0.07 eV lower) and further off at other points. Here k is in the reciprocal axes of the conventional cell. Valleys with a barrier of under 15 meV between them count as one. Where the coupling parts the spins, a valley that is named for a point may lie beside it.", "The highest power factor is sought among the dopings of 10¹⁷ to 10²¹ per cm³ that give the coefficient the carriers' own sign, and leave the Fermi level within 0.5 eV of the gap. At 300, 600 and 900 K it is still rising at one of those limits."]}, "run_times": {"this_property": ["r²SCAN+SOC single point with band energies, 2 runs (26 atoms, 45 k-points): 68 s (bands at 16 k-points) and 2.9 min (bands at 84 k-points) on 16 vCPUs (Intel Xeon).", "BoltzTraP2, band interpolation and Boltzmann transport (26 atoms, 54 bands, 60 irreducible k-points): 11 s on 4 vCPUs (AMD EPYC).", "BoltzTraP2, band interpolation and search for valleys (26 atoms, 54 bands, 60 irreducible k-points): 3 s on 4 vCPUs (AMD EPYC).", "Together these used 65 vCPU-minutes."]}}